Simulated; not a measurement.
{"formula": "Ba2NiFe10Sn2O22", "space_group": "P-3m1", "property": "electric field gradients and quadrupole couplings", "method": {"name": "r²SCAN+U (U = 2.4 eV on Ni and 2.5 eV on Fe)", "program": "our DFT code", "known_error": "In our tests on 74 crystals, none a known magnet or with a U, 83 quadrupole couplings lay typically 10% from the measured ones, but small ones can be far off, and in four salts with nearly degenerate d orbitals Fe's Mössbauer splittings were mostly 1.6 to 3 times too large."}, "notes": ["The gradients are for atoms at rest. Vzz is the tensor's principal value of largest size. A coupling is the size of eQVzz/h, for the isotope's tabulated quadrupole moment Q (Stone, IAEA, INDC(NDS)-0833, 2021). A site's number counts its element's sites in the structure's order.", "Spin–orbit coupling is left out, which can move the gradients at and beside Sn. In our tests it moved some heavy elements' by next to nothing, and Bi's in Bi₂Se₃ by over half.", "The gradient at Ni is less sure than the known error says. In our repeats of gradients over 0.3 × 10²¹ V/m² that passed our other checks, our DFT code's and VASP's sizes differed by over a quarter at 17 of 48 sites of Ni and 12 of 44 of Ir, against 4% of all others.", "The gradients are those of the magnetic state, whose order, uneven filling of the orbitals or slight distortion can give a site a gradient or an asymmetry that the structure's symmetry forbids. Where it makes a site's atoms differ, the largest is given. An NQR line leaves out the hyperfine field of that order, which would split it.", "The remaining notes are on the crystal's structure and ground state.", "In our tests on oxides, the gap in r²SCAN with a U missed measured ones by 0.5 eV on average, and was about as often too wide as too narrow.", "r²SCAN+U can choose the wrong magnetic order, or give one to a crystal that really has none."], "caution": "The crystal's structure or ground state is in some doubt; see the notes after the results.", "values": {"sites": {"Ba": {"Vzz_1e21_V_per_m2": -0.165, "asymmetry": 0.0, "isotope": "137Ba", "quadrupole_coupling_size_MHz": 0.94, "highest_NQR_line_MHz": 0.47}, "Ni": {"Vzz_1e21_V_per_m2": 0.79, "asymmetry": 0.0, "isotope": "61Ni", "quadrupole_coupling_size_MHz": 3.09, "highest_NQR_line_MHz": 1.55}, "Fe1": {"Vzz_1e21_V_per_m2": 8.32, "asymmetry": 0.0}, "Fe2": {"Vzz_1e21_V_per_m2": 2.56, "asymmetry": 0.0}, "Fe3": {"Vzz_1e21_V_per_m2": 2.46, "asymmetry": 0.68}, "Sn": {"Vzz_1e21_V_per_m2": 1.27, "asymmetry": 0.0}, "O1": {"Vzz_1e21_V_per_m2": 2.26, "asymmetry": 0.0, "Vzz_axis": "along c (towards a neighbouring Fe)", "isotope": "17O", "quadrupole_coupling_size_MHz": 1.4, "highest_NQR_line_MHz": 0.42}, "O2": {"Vzz_1e21_V_per_m2": 3.49, "asymmetry": 0.0, "Vzz_axis": "along c (towards a neighbouring Fe)", "isotope": "17O", "quadrupole_coupling_size_MHz": 2.16, "highest_NQR_line_MHz": 0.649}, "O3": {"Vzz_1e21_V_per_m2": 3.08, "asymmetry": 0.3, "Vzz_axis": "towards a neighbouring Fe", "isotope": "17O", "quadrupole_coupling_size_MHz": 1.91, "highest_NQR_line_MHz": 0.562}, "O4": {"Vzz_1e21_V_per_m2": 5.33, "asymmetry": 0.37, "Vzz_axis": "at 39° to its shortest bond (to Fe)", "isotope": "17O", "quadrupole_coupling_size_MHz": 3.3, "highest_NQR_line_MHz": 0.964}, "O5": {"Vzz_1e21_V_per_m2": 6.05, "asymmetry": 0.8, "Vzz_axis": "towards a neighbouring Sn", "isotope": "17O", "quadrupole_coupling_size_MHz": 3.74, "highest_NQR_line_MHz": 1.02}}}, "structure": {"cell": {"a": 5.937, "c": 14.319}, "sites": [["Ba", "2d", "1/3", "2/3", 0.425], ["Ni", "1a", 0, 0, 0], ["Fe", "2c", 0, 0, 0.3751], ["Fe", "2d", "1/3", "2/3", 0.9534], ["Fe", "6i", 0.169, 0.831, 0.1704], ["Sn", "2d", "1/3", "2/3", 0.6802], ["O", "2c", 0, 0, 0.2408], ["O", "2d", "1/3", "2/3", 0.0879], ["O", "6i", 0.1584, 0.8416, 0.913], ["O", "6i", 0.1748, 0.8252, 0.5915], ["O", "6i", 0.4944, 0.5056, 0.2438]], "relaxed_in": "r²SCAN+U (U = 2.4 eV on Ni and 2.5 eV on Fe)", "starting_structure": "a calculated one from the Open Quantum Materials Database"}, "ground_state": {"method": "r²SCAN+U", "program": "our DFT code", "energy_above_hull_meV_per_atom": 0, "magnetic_order": "ferrimagnetic", "kind_of_order_is_decided_in_this_method": false}, "notes_on_the_results": {"notes": ["By Löwdin's projections, O2's p orbital along the axis of Vzz holds 1.69 electrons, and the two across it 1.77 each on average; O4's p orbital along the axis of Vzz holds 1.62 electrons, and the two across it 1.74 each on average; O5's p orbital along the axis of Vzz holds 1.62 electrons, and the two across it 1.77 each on average. These counts move charge from anions to cations, so they compare only between sites with like neighbours, and to about 0.03 electron. In our tests an imbalance of under 0.2 electron followed the gradient poorly.", "The remaining notes are on the crystal's structure and ground state.", "The magnetic order is undecided, since the lowest states are too close to rank with confidence."]}, "run_times": {"this_property": ["Our DFT code, r²SCAN+U single point with electric field gradients (37 atoms, 196 k-points, spin-polarised): 71 s on 16 vCPUs (AMD EPYC).", "Our DFT code, r²SCAN+U single point (37 atoms, 196 k-points, spin-polarised): 91 s on 16 vCPUs (AMD EPYC).", "Together these used 43 vCPU-minutes."]}}